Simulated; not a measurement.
{"series": "A molecule breaks one of a surface atom's bonds (the etchant: H₂O; the proton's relay: none; the surface: α-quartz SiO₂(0001) with 9.7 geminal silanols per nm²; the site: 1; the bond: to *O (a back bond); the atom's bonds to the solid: 2)", "what_changes": "the atom's end groups", "about": "These values are gathered from the members' own records, and the series may have further members that aren't given here. A pair of members is compared in the methods that have both. The methods disagree on it if two put it in opposite orders, each by more than any stated margin, and it's otherwise too close to tell if one is within that margin. Signs are counted likewise. A percentage is null where the mean size is within the margin. Agreement between methods doesn't show that they're right.", "quantities": [{"quantity": "the barrier from the lowest earlier minimum on the surface to the saddle, in eV", "methods_and_checks": ["Plane-wave PAW DFT on slabs in the DFT code, with no zero-point terms. A learned potential proposed the structures, r²SCAN+rVV10 converged them, and any other method is a single point on those. Where 17 saddles from the same search were set against experiments, mostly for small molecules on silicon and metals, r²SCAN+rVV10's energy from the gas was off by 0.38 eV on average (70% of their mean size), and too low in 16. Against seven measured activation energies of eliminations from silanes, halodisilanes and germanes in the gas, r²SCAN+rVV10 with zero-point terms was off by 0.18 eV on average (8%), and missed our mark on the changes between like reactions (0.28 eV off, or about 100% of their mean size). On those molecules ωB97M-V (7%) and CCSD(T) (5%) met our marks. The highest step of one atom's removal didn't predict the measured activation energies of eight whole etches of Si and SiO₂, and missed our mark. Three of those, all by halogens or their atoms, had a stage for which no path to a stable product was found, and the other five were off by 0.8 eV on average (about 80%). RPBE has no dispersion term, so can put a state that dispersion binds, as it does a large adsorbed molecule, far too high. The methods' agreement is therefore also counted without it. A value “on a cluster” is a hybrid's on the slab, corrected to the named method on a cluster that is cut from it, and so isn't independent of that hybrid's."], "members": [{"member": "(OH)₂", "r²SCAN+rVV10": 1.89, "CCSD(T) on a cluster": 2.01, "HSE06-D3(BJ)": 2.02, "rev-vdW-DF2": 1.91, "RPBE": 2.07, "ωB97M-V": 1.91}, {"member": "F(OH)", "note": "Its own record lists a doubt.", "r²SCAN+rVV10": 1.55, "CCSD(T) on a cluster": 1.74, "HSE06-D3(BJ)": 1.64, "rev-vdW-DF2": 1.53, "RPBE": 1.84, "ωB97M-V": 1.62}, {"member": "F₂", "r²SCAN+rVV10": 1.39, "CCSD(T) on a cluster": 1.61, "HSE06-D3(BJ)": 1.48, "rev-vdW-DF2": 1.37, "RPBE": 1.7, "ωB97M-V": 1.49}], "agreement": {"margin": 0.03, "all methods but CCSD(T) on a cluster and RPBE": {"on_each_member's_sign": {"agree": 3, "disagree": 0}, "on_each_pair's_order": {"agree": 3, "disagree": 0}}, "all methods": {"on_each_member's_sign": {"agree": 3, "disagree": 0}, "on_each_pair's_order": {"agree": 3, "disagree": 0}}, "HSE06-D3(BJ) against r²SCAN+rVV10": {"on_each_member's_sign": {"agree": 3, "disagree": 0}, "on_each_pair's_order": {"agree": 3, "disagree": 0}, "mean_difference": 0.103, "mean_absolute_difference_as_percent_of_the_mean_size": 6.4, "mean_absolute_difference_in_changes_between_members_as_percent_of_their_mean_size": 8.0}, "rev-vdW-DF2 against r²SCAN+rVV10": {"on_each_member's_sign": {"agree": 3, "disagree": 0}, "on_each_pair's_order": {"agree": 3, "disagree": 0}, "mean_difference": -0.00667, "mean_absolute_difference_as_percent_of_the_mean_size": 1.2, "mean_absolute_difference_in_changes_between_members_as_percent_of_their_mean_size": 8.0}, "ωB97M-V against r²SCAN+rVV10": {"on_each_member's_sign": {"agree": 3, "disagree": 0}, "on_each_pair's_order": {"agree": 3, "disagree": 0}, "mean_difference": 0.0633, "mean_absolute_difference_as_percent_of_the_mean_size": 3.9, "mean_absolute_difference_in_changes_between_members_as_percent_of_their_mean_size": 16.0}, "CCSD(T) on a cluster against r²SCAN+rVV10": {"on_each_member's_sign": {"agree": 3, "disagree": 0}, "on_each_pair's_order": {"agree": 3, "disagree": 0}, "mean_difference": 0.177, "mean_absolute_difference_as_percent_of_the_mean_size": 11.0, "mean_absolute_difference_in_changes_between_members_as_percent_of_their_mean_size": 20.0}, "RPBE against r²SCAN+rVV10": {"on_each_member's_sign": {"agree": 3, "disagree": 0}, "on_each_pair's_order": {"agree": 3, "disagree": 0}, "mean_difference": 0.26, "mean_absolute_difference_as_percent_of_the_mean_size": 16.1, "mean_absolute_difference_in_changes_between_members_as_percent_of_their_mean_size": 26.0}}}, {"quantity": "the largest rise on the whole way from the reactants to the products, any desorption included, in eV", "methods_and_checks": ["Plane-wave PAW DFT on slabs in the DFT code, with no zero-point terms. A learned potential proposed the structures, r²SCAN+rVV10 converged them, and any other method is a single point on those. Where 17 saddles from the same search were set against experiments, mostly for small molecules on silicon and metals, r²SCAN+rVV10's energy from the gas was off by 0.38 eV on average (70% of their mean size), and too low in 16. Against seven measured activation energies of eliminations from silanes, halodisilanes and germanes in the gas, r²SCAN+rVV10 with zero-point terms was off by 0.18 eV on average (8%), and missed our mark on the changes between like reactions (0.28 eV off, or about 100% of their mean size). On those molecules ωB97M-V (7%) and CCSD(T) (5%) met our marks. The highest step of one atom's removal didn't predict the measured activation energies of eight whole etches of Si and SiO₂, and missed our mark. Three of those, all by halogens or their atoms, had a stage for which no path to a stable product was found, and the other five were off by 0.8 eV on average (about 80%). RPBE has no dispersion term, so can put a state that dispersion binds, as it does a large adsorbed molecule, far too high. The methods' agreement is therefore also counted without it. A value “on a cluster” is a hybrid's on the slab, corrected to the named method on a cluster that is cut from it, and so isn't independent of that hybrid's."], "members": [{"member": "(OH)₂", "r²SCAN+rVV10": 1.89, "CCSD(T) on a cluster": 2.01, "HSE06-D3(BJ)": 2.02, "rev-vdW-DF2": 1.91, "RPBE": 2.07, "ωB97M-V": 1.91}, {"member": "F(OH)", "note": "Its own record lists a doubt.", "r²SCAN+rVV10": 1.55, "CCSD(T) on a cluster": 1.74, "HSE06-D3(BJ)": 1.64, "rev-vdW-DF2": 1.53, "RPBE": 1.84, "ωB97M-V": 1.62}, {"member": "F₂", "r²SCAN+rVV10": 1.39, "CCSD(T) on a cluster": 1.61, "HSE06-D3(BJ)": 1.48, "rev-vdW-DF2": 1.37, "RPBE": 1.7, "ωB97M-V": 1.49}], "agreement": {"margin": 0.03, "all methods but CCSD(T) on a cluster and RPBE": {"on_each_member's_sign": {"agree": 3, "disagree": 0}, "on_each_pair's_order": {"agree": 3, "disagree": 0}}, "all methods": {"on_each_member's_sign": {"agree": 3, "disagree": 0}, "on_each_pair's_order": {"agree": 3, "disagree": 0}}, "HSE06-D3(BJ) against r²SCAN+rVV10": {"on_each_member's_sign": {"agree": 3, "disagree": 0}, "on_each_pair's_order": {"agree": 3, "disagree": 0}, "mean_difference": 0.103, "mean_absolute_difference_as_percent_of_the_mean_size": 6.4, "mean_absolute_difference_in_changes_between_members_as_percent_of_their_mean_size": 8.0}, "rev-vdW-DF2 against r²SCAN+rVV10": {"on_each_member's_sign": {"agree": 3, "disagree": 0}, "on_each_pair's_order": {"agree": 3, "disagree": 0}, "mean_difference": -0.00667, "mean_absolute_difference_as_percent_of_the_mean_size": 1.2, "mean_absolute_difference_in_changes_between_members_as_percent_of_their_mean_size": 8.0}, "ωB97M-V against r²SCAN+rVV10": {"on_each_member's_sign": {"agree": 3, "disagree": 0}, "on_each_pair's_order": {"agree": 3, "disagree": 0}, "mean_difference": 0.0633, "mean_absolute_difference_as_percent_of_the_mean_size": 3.9, "mean_absolute_difference_in_changes_between_members_as_percent_of_their_mean_size": 16.0}, "CCSD(T) on a cluster against r²SCAN+rVV10": {"on_each_member's_sign": {"agree": 3, "disagree": 0}, "on_each_pair's_order": {"agree": 3, "disagree": 0}, "mean_difference": 0.177, "mean_absolute_difference_as_percent_of_the_mean_size": 11.0, "mean_absolute_difference_in_changes_between_members_as_percent_of_their_mean_size": 20.0}, "RPBE against r²SCAN+rVV10": {"on_each_member's_sign": {"agree": 3, "disagree": 0}, "on_each_pair's_order": {"agree": 3, "disagree": 0}, "mean_difference": 0.26, "mean_absolute_difference_as_percent_of_the_mean_size": 16.1, "mean_absolute_difference_in_changes_between_members_as_percent_of_their_mean_size": 26.0}}}, {"quantity": "the saddle's energy from the gas, in eV", "methods_and_checks": ["Plane-wave PAW DFT on slabs in the DFT code, with no zero-point terms. A learned potential proposed the structures, r²SCAN+rVV10 converged them, and any other method is a single point on those. Where 17 saddles from the same search were set against experiments, mostly for small molecules on silicon and metals, r²SCAN+rVV10's energy from the gas was off by 0.38 eV on average (70% of their mean size), and too low in 16. Against seven measured activation energies of eliminations from silanes, halodisilanes and germanes in the gas, r²SCAN+rVV10 with zero-point terms was off by 0.18 eV on average (8%), and missed our mark on the changes between like reactions (0.28 eV off, or about 100% of their mean size). On those molecules ωB97M-V (7%) and CCSD(T) (5%) met our marks. The highest step of one atom's removal didn't predict the measured activation energies of eight whole etches of Si and SiO₂, and missed our mark. Three of those, all by halogens or their atoms, had a stage for which no path to a stable product was found, and the other five were off by 0.8 eV on average (about 80%). RPBE has no dispersion term, so can put a state that dispersion binds, as it does a large adsorbed molecule, far too high. The methods' agreement is therefore also counted without it. A value “on a cluster” is a hybrid's on the slab, corrected to the named method on a cluster that is cut from it, and so isn't independent of that hybrid's."], "members": [{"member": "(OH)₂", "r²SCAN+rVV10": 1.36, "CCSD(T) on a cluster": 1.57, "HSE06-D3(BJ)": 1.5, "rev-vdW-DF2": 1.41, "RPBE": 1.85, "ωB97M-V": 1.47}, {"member": "F(OH)", "note": "Its own record lists a doubt.", "r²SCAN+rVV10": 0.98, "CCSD(T) on a cluster": 1.22, "HSE06-D3(BJ)": 1.12, "rev-vdW-DF2": 1.03, "RPBE": 1.63, "ωB97M-V": 1.1}, {"member": "F₂", "r²SCAN+rVV10": 0.66, "CCSD(T) on a cluster": 0.93, "HSE06-D3(BJ)": 0.8, "rev-vdW-DF2": 0.71, "RPBE": 1.34, "ωB97M-V": 0.8}], "agreement": {"margin": 0.03, "all methods but CCSD(T) on a cluster and RPBE": {"on_each_member's_sign": {"agree": 3, "disagree": 0}, "on_each_pair's_order": {"agree": 3, "disagree": 0}}, "all methods": {"on_each_member's_sign": {"agree": 3, "disagree": 0}, "on_each_pair's_order": {"agree": 3, "disagree": 0}}, "HSE06-D3(BJ) against r²SCAN+rVV10": {"on_each_member's_sign": {"agree": 3, "disagree": 0}, "on_each_pair's_order": {"agree": 3, "disagree": 0}, "mean_difference": 0.14, "mean_absolute_difference_as_percent_of_the_mean_size": 14.0, "mean_absolute_difference_in_changes_between_members_as_percent_of_their_mean_size": 0.0}, "rev-vdW-DF2 against r²SCAN+rVV10": {"on_each_member's_sign": {"agree": 3, "disagree": 0}, "on_each_pair's_order": {"agree": 3, "disagree": 0}, "mean_difference": 0.05, "mean_absolute_difference_as_percent_of_the_mean_size": 5.0, "mean_absolute_difference_in_changes_between_members_as_percent_of_their_mean_size": 0.0}, "ωB97M-V against r²SCAN+rVV10": {"on_each_member's_sign": {"agree": 3, "disagree": 0}, "on_each_pair's_order": {"agree": 3, "disagree": 0}, "mean_difference": 0.123, "mean_absolute_difference_as_percent_of_the_mean_size": 12.3, "mean_absolute_difference_in_changes_between_members_as_percent_of_their_mean_size": 4.3}, "CCSD(T) on a cluster against r²SCAN+rVV10": {"on_each_member's_sign": {"agree": 3, "disagree": 0}, "on_each_pair's_order": {"agree": 3, "disagree": 0}, "mean_difference": 0.24, "mean_absolute_difference_as_percent_of_the_mean_size": 24.0, "mean_absolute_difference_in_changes_between_members_as_percent_of_their_mean_size": 8.6}, "RPBE against r²SCAN+rVV10": {"on_each_member's_sign": {"agree": 3, "disagree": 0}, "on_each_pair's_order": {"agree": 3, "disagree": 0}, "mean_difference": 0.607, "mean_absolute_difference_as_percent_of_the_mean_size": 60.7, "mean_absolute_difference_in_changes_between_members_as_percent_of_their_mean_size": 27.1}}}, {"quantity": "the adsorption energy, in eV", "methods_and_checks": ["Plane-wave PAW DFT on slabs in the DFT code, with no zero-point terms. A learned potential proposed the structures, r²SCAN+rVV10 converged them, and any other method is a single point on those. Where 17 saddles from the same search were set against experiments, mostly for small molecules on silicon and metals, r²SCAN+rVV10's energy from the gas was off by 0.38 eV on average (70% of their mean size), and too low in 16. Against seven measured activation energies of eliminations from silanes, halodisilanes and germanes in the gas, r²SCAN+rVV10 with zero-point terms was off by 0.18 eV on average (8%), and missed our mark on the changes between like reactions (0.28 eV off, or about 100% of their mean size). On those molecules ωB97M-V (7%) and CCSD(T) (5%) met our marks. The highest step of one atom's removal didn't predict the measured activation energies of eight whole etches of Si and SiO₂, and missed our mark. Three of those, all by halogens or their atoms, had a stage for which no path to a stable product was found, and the other five were off by 0.8 eV on average (about 80%). RPBE has no dispersion term, so can put a state that dispersion binds, as it does a large adsorbed molecule, far too high. The methods' agreement is therefore also counted without it. A value “on a cluster” is a hybrid's on the slab, corrected to the named method on a cluster that is cut from it, and so isn't independent of that hybrid's."], "members": [{"member": "(OH)₂", "r²SCAN+rVV10": -0.53, "CCSD(T) on a cluster": -0.44, "HSE06-D3(BJ)": -0.52, "rev-vdW-DF2": -0.5, "RPBE": -0.22, "ωB97M-V": -0.44}, {"member": "F(OH)", "note": "Its own record lists a doubt.", "CCSD(T) on a cluster": -0.52, "HSE06-D3(BJ)": -0.52, "rev-vdW-DF2": -0.5, "RPBE": -0.21, "ωB97M-V": -0.51}, {"member": "F₂", "CCSD(T) on a cluster": -0.69, "HSE06-D3(BJ)": -0.67, "rev-vdW-DF2": -0.66, "RPBE": -0.36, "ωB97M-V": -0.68}]}, {"quantity": "the reaction energy, in eV", "methods_and_checks": ["Plane-wave PAW DFT on slabs in the DFT code, with no zero-point terms. A learned potential proposed the structures, r²SCAN+rVV10 converged them, and any other method is a single point on those. Where 17 saddles from the same search were set against experiments, mostly for small molecules on silicon and metals, r²SCAN+rVV10's energy from the gas was off by 0.38 eV on average (70% of their mean size), and too low in 16. Against seven measured activation energies of eliminations from silanes, halodisilanes and germanes in the gas, r²SCAN+rVV10 with zero-point terms was off by 0.18 eV on average (8%), and missed our mark on the changes between like reactions (0.28 eV off, or about 100% of their mean size). On those molecules ωB97M-V (7%) and CCSD(T) (5%) met our marks. The highest step of one atom's removal didn't predict the measured activation energies of eight whole etches of Si and SiO₂, and missed our mark. Three of those, all by halogens or their atoms, had a stage for which no path to a stable product was found, and the other five were off by 0.8 eV on average (about 80%). RPBE has no dispersion term, so can put a state that dispersion binds, as it does a large adsorbed molecule, far too high. The methods' agreement is therefore also counted without it. A value “on a cluster” is a hybrid's on the slab, corrected to the named method on a cluster that is cut from it, and so isn't independent of that hybrid's."], "members": [{"member": "(OH)₂", "note": "It's to the lowest product found. The path's own is +0.23 eV in r²SCAN+rVV10.", "r²SCAN+rVV10": 0.05, "CCSD(T) on a cluster": 0.14, "HSE06-D3(BJ)": 0.19, "rev-vdW-DF2": 0.16, "RPBE": 0.5, "ωB97M-V": 0.1}, {"member": "F(OH)", "note": "Its own record lists a doubt. It's to the lowest product found. The path's own is -0.12 eV in r²SCAN+rVV10.", "r²SCAN+rVV10": -0.21, "CCSD(T) on a cluster": -0.09, "HSE06-D3(BJ)": -0.08, "rev-vdW-DF2": -0.12, "RPBE": 0.25, "ωB97M-V": -0.14}, {"member": "F₂", "note": "It's to the lowest product found. The path's own is -0.35 eV in r²SCAN+rVV10. ", "r²SCAN+rVV10": -0.46, "CCSD(T) on a cluster": -0.34, "HSE06-D3(BJ)": -0.33, "rev-vdW-DF2": -0.36, "RPBE": 0.05, "ωB97M-V": -0.41}], "agreement": {"margin": 0.03, "all methods but CCSD(T) on a cluster and RPBE": {"on_each_member's_sign": {"agree": 3, "disagree": 0}, "on_each_pair's_order": {"agree": 3, "disagree": 0}}, "all methods": {"on_each_member's_sign": {"agree": 1, "disagree": 2}, "on_each_pair's_order": {"agree": 3, "disagree": 0}}, "HSE06-D3(BJ) against r²SCAN+rVV10": {"on_each_member's_sign": {"agree": 3, "disagree": 0}, "on_each_pair's_order": {"agree": 3, "disagree": 0}, "mean_difference": 0.133, "mean_absolute_difference_as_percent_of_the_mean_size": 55.6, "mean_absolute_difference_in_changes_between_members_as_percent_of_their_mean_size": 2.0}, "rev-vdW-DF2 against r²SCAN+rVV10": {"on_each_member's_sign": {"agree": 3, "disagree": 0}, "on_each_pair's_order": {"agree": 3, "disagree": 0}, "mean_difference": 0.1, "mean_absolute_difference_as_percent_of_the_mean_size": 41.7, "mean_absolute_difference_in_changes_between_members_as_percent_of_their_mean_size": 3.9}, "ωB97M-V against r²SCAN+rVV10": {"on_each_member's_sign": {"agree": 3, "disagree": 0}, "on_each_pair's_order": {"agree": 3, "disagree": 0}, "mean_difference": 0.0567, "mean_absolute_difference_as_percent_of_the_mean_size": 23.6, "mean_absolute_difference_in_changes_between_members_as_percent_of_their_mean_size": 3.9}, "CCSD(T) on a cluster against r²SCAN+rVV10": {"on_each_member's_sign": {"agree": 3, "disagree": 0}, "on_each_pair's_order": {"agree": 3, "disagree": 0}, "mean_difference": 0.11, "mean_absolute_difference_as_percent_of_the_mean_size": 45.8, "mean_absolute_difference_in_changes_between_members_as_percent_of_their_mean_size": 5.9}, "RPBE against r²SCAN+rVV10": {"on_each_member's_sign": {"agree": 1, "disagree": 2}, "on_each_pair's_order": {"agree": 3, "disagree": 0}, "mean_difference": 0.473, "mean_absolute_difference_as_percent_of_the_mean_size": 197.2, "mean_absolute_difference_in_changes_between_members_as_percent_of_their_mean_size": 11.8}}}]}